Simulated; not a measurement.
{"formula": "KCd2GaO4", "space_group": "I-42m", "property": "effective masses", "method": {"name": "r²SCAN without spin–orbit coupling or phonons, as the bare bands' conductivity masses, averaged over each edge's carriers at 300 K", "program": "The DFT code and BoltzTraP2 26.3.1"}, "notes": ["A carrier's mass is the harmonic mean over directions.", "The distance to the next band is the least at one k-point, among the states within 0.1 eV of the edge.", "The remaining notes are on the crystal's structure and ground state.", "The gap of an oxide of Zn, Cd, In or tetravalent Sn in r²SCAN is often half the real one."], "caution": "Some of these results are doubtful; see the notes after them.", "values": {"electron_mass_mₑ": 0.23, "electron_density_of_states_mass_mₑ": 0.22, "effective_density_of_conduction_states_at_300_K_per_cm3": 2.7e+18, "conduction_bottom_at": "Γ", "distance_to_the_next_conduction_band_eV": 4.97, "hole_mass_mₑ": 1.6, "hole_masses_by_direction_mₑ": {"in the ab plane": 1.7, "along c": 1.3}, "hole_density_of_states_mass_mₑ": 4.2, "effective_density_of_valence_states_at_300_K_per_cm3": 2.2e+20, "valence_top_at": "Γ", "distance_to_the_next_valence_band_eV": 0.29}, "structure": {"cell": {"a": 5.634, "c": 7.488}, "sites": [["K", "2a", 0, 0, 0], ["Cd", "4d", 0, 0.5, 0.25], ["Ga", "2b", 0, 0, 0.5], ["O", "8i", 0.1937, 0.1937, 0.3634]], "relaxed_in": "r²SCAN", "starting_structure": "a calculated one from the Alexandria database"}, "ground_state": {"method": "r²SCAN", "program": "dft", "energy_above_hull_meV_per_atom": 56, "magnetic_order": "none"}, "notes_on_the_results": {"notes": ["The gap of these bands, 1.42 eV, is well under HSE06's with spin–orbit coupling, 2.38, so a light band's mass is probably too light."], "on_the_method": {"known_error": "These bands' gap is far from HSE06's, which our tests don't cover, and a light band's mass can then be off by a factor of two or more."}}, "run_times": {"this_property": ["r²SCAN single point with band energies, 2 runs (8 atoms, 75 k-points): 8 s (bands at 50 k-points) and 17 s (bands at 44 k-points) on 4 vCPUs (Intel Xeon).", "r²SCAN single point with band energies, 4 runs (8 atoms, 75 k-points): from 9 s (bands at 320 k-points) to 17 s (bands at 259 k-points) on 16 vCPUs (Intel Xeon), summing to 51 s.", "BoltzTraP2, band interpolation and Boltzmann transport (8 atoms, 4 bands, 598 irreducible k-points): 35 s on 4 vCPUs (AMD EPYC).", "Together these used 18 vCPU-minutes."]}}